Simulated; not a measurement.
{"material": "amorphous Ge₁₅Se₅₀Te₃₅", "nominal_atomic_percent": {"Ge": 15.0, "Se": 50.0, "Te": 35.0}, "how_its_cells_were_made": "A learned potential (a NEP) cooled 6 melts of about 100 atoms (starting temperature 1200 K) at 0.7 K/ps, under 0.3 GPa, and another, PET-MAD, annealed them. VASP, in r²SCAN+rVV10 without spin, then relaxed each glass's atoms and volume at 0 K. The melts were cooled under a load, which was chosen to bring six trial glasses near their measured densities. So fast a quench leaves more disorder than a real glass has, and the composition may really crystallise or unmix.", "cell": "Number 1 of 6. One cell's values scatter about the glass's.", "atoms_in_the_cell": {"Ge": 15, "Se": 50, "Te": 35}, "structure": {"method": "A learned potential's quench, last relaxed in r²SCAN+rVV10 by our DFT code.", "cubic_cell_side_angstrom": 14.797, "positions_angstrom": {"Ge": [[7.31, 2.81, 0.78], [7.58, 7.44, 10.63], [3.93, 9.22, 8.61], [4.74, 0.64, 2.28], [8.86, 0.49, 9.75], [13.04, 2.74, 2.15], [2.79, 12.9, 3.87], [2.98, 9.6, 5.77], [9.93, 13.5, 12.03], [10.4, 4.82, 0.75], [14.5, 8.6, 4.29], [9.66, 9.41, 6.53], [12.4, 11.52, 13.52], [0.71, 5.39, 3.1], [10.39, 7.05, 8.48]], "Se": [[6.03, 6.11, 9.4], [2.53, 7.45, 9.43], [12.0, 11.46, 1.09], [14.58, 10.73, 13.36], [9.68, 13.04, 9.71], [9.1, 1.31, 0.72], [4.4, 7.63, 0.92], [5.76, 13.37, 9.35], [14.28, 10.95, 4.13], [6.3, 4.78, 5.6], [8.77, 7.2, 6.75], [1.42, 13.64, 5.72], [13.9, 1.45, 3.98], [2.7, 11.02, 7.65], [1.34, 7.88, 5.85], [7.9, 11.01, 6.73], [10.36, 2.1, 8.8], [7.5, 9.66, 9.74], [3.32, 10.56, 3.65], [2.21, 3.62, 9.7], [1.25, 12.72, 10.19], [4.9, 8.38, 6.6], [11.0, 3.75, 2.8], [14.68, 4.15, 1.23], [10.64, 3.77, 13.43], [5.99, 2.61, 2.77], [12.83, 0.94, 0.64], [8.02, 5.07, 0.94], [10.82, 9.73, 4.5], [2.53, 1.29, 1.87], [10.74, 10.26, 12.33], [5.55, 14.37, 0.3], [0.46, 7.63, 2.24], [9.69, 6.41, 10.65], [9.1, 11.67, 13.35], [5.56, 2.64, 13.86], [14.01, 4.84, 4.89], [4.97, 13.88, 4.04], [1.81, 2.96, 13.28], [11.94, 5.29, 8.15], [12.91, 0.02, 9.46], [8.9, 0.83, 12.12], [2.94, 4.75, 3.28], [12.17, 13.78, 12.77], [13.92, 9.2, 10.12], [7.93, 9.05, 1.28], [3.37, 0.07, 12.09], [7.04, 7.58, 12.94], [5.28, 9.96, 10.45], [11.06, 9.34, 8.47]], "Te": [[2.88, 2.45, 5.25], [8.55, 3.67, 7.98], [1.29, 8.74, 11.29], [7.99, 2.87, 5.33], [14.53, 10.87, 1.49], [5.91, 4.18, 11.2], [8.39, 12.49, 4.71], [1.65, 13.03, 12.76], [9.52, 14.56, 6.08], [12.91, 4.54, 12.54], [13.34, 0.91, 6.94], [6.52, 0.96, 8.68], [2.95, 0.29, 7.13], [12.57, 14.27, 2.94], [12.16, 7.52, 4.8], [1.5, 4.97, 11.74], [0.55, 4.34, 7.13], [12.62, 7.24, 13.11], [4.34, 4.02, 7.02], [4.58, 10.96, 13.78], [2.62, 9.36, 0.16], [11.72, 7.06, 0.89], [12.11, 13.47, 5.92], [7.88, 13.71, 0.97], [14.6, 1.6, 12.52], [0.38, 1.43, 9.75], [4.8, 6.27, 12.61], [13.73, 12.03, 9.64], [6.21, 11.02, 1.2], [4.39, 4.72, 0.16], [1.55, 13.66, 1.65], [14.18, 6.53, 8.44], [5.61, 13.73, 11.85], [4.92, 7.12, 3.37], [7.21, 8.79, 3.69]]}}, "density": {"method": "The volume that VASP's r²SCAN+rVV10 gave after the learned potential's quench.", "known_error": "It was about 4% under the measured density in 32 chalcogenide glasses and films.", "g_per_cm3": 4.87}, "thermal_conductivity": {"method": "Calculated by the harmonic theory of Allen and Feldman, in r²SCAN+rVV10 without spin, by our plane-wave PAW DFT code. That relaxed the cell's atoms again at its volume, to 0.003 eV/Å, and found its force constants by perturbation theory, at 300 eV and Γ. They were interpolated to 4×4×4 wavevectors. The long-ranged forces of the Born charges are left out in this cell, where the filled and empty levels at that k-point, which may be a defect's, lie within 0.5 eV, and the levels there are smeared by 0.05 eV. A mode's diffusivity sums its couplings to the others by the heat flux, and we gave that sum's delta function a Gaussian's standard deviation of 0.32 meV, which is four spacings of the lower half of the modes. The modes have Bose–Einstein statistics, and the structure is frozen at every temperature. Anharmonicity, the long free paths of sound waves, any electrons' heat and a film's interfaces are left out.", "known_error": "It usually reads low, and it failed its check on changes. For about 35 chalcogenide glasses and films at room temperature, it gave a median of about 0.75 of the measured value, and 0.6 to 1.15 for eight in ten. Most bulk selenides read about 0.7, as did Ge₂Sb₂Te₅, the best-measured film, while one laboratory's films and two Te-rich glasses mostly read high. It followed the changes among bulk Ge–Ga–Se glasses, but among like tellurides it did worse than assuming none. Other temperatures are unchecked, and many such glasses soften or crystallise below 600 K.", "at_300_k_w_per_m_k": 0.127, "along_x_y_and_z_at_300_k_w_per_m_k": [0.129, 0.121, 0.132], "by_temperature_w_per_m_k": {"100 K": 0.12, "150 K": 0.124, "200 K": 0.126, "250 K": 0.127, "300 K": 0.127, "400 K": 0.128, "500 K": 0.128, "600 K": 0.128}}, "run_times": ["r²SCAN+rVV10 relaxation, perturbation theory and Allen–Feldman sums in our DFT code (100 atoms): 2,736 s on 16 vCPUs (AMD EPYC)."]}